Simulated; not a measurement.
{"formula": "Al2SnO4", "space_group": "Ama2", "property": "elastic stiffness", "method": {"name": "r²SCAN, from the stresses under strains of about 1% with the atoms relaxed, at 0 K", "program": "dft", "known_error": "In our tests of r²SCAN on semiconductors and insulators without moments, the bulk modulus was typically 6% from the measured one (167 crystals), and the shear modulus 4%, mostly too high (57)."}, "notes": ["The constants are the independent ones, in Voigt's notation, with x along a and y in the plane of a and b.", "The first three moduli are a polycrystal's, as Hill's means of Reuss's and Voigt's bounds, and they give the sound speeds and the Debye temperature. The hydrostatic bulk modulus is a single crystal's, in the limit of zero pressure. The minimum conductivity is Cahill's estimate of what vibrations alone would carry in the same solid fully disordered, at high temperature, and isn't the crystal's.", "An elastically stable crystal can still have unstable vibrations.", "The values leave out spin–orbit coupling.", "The remaining notes are on the crystal's structure and ground state.", "The gap in r²SCAN is typically 20 to 30% too narrow, by our tests."], "structure": {"cell": {"a": 8.311, "b": 9.404, "c": 5.036}, "sites": [["Al", "8c", 0.0533, 0.1704, 0], ["Sn", "4b", 0.25, 0.051, 0.4803], ["O", "4a", 0, 0, 0.0947], ["O", "4b", 0.25, 0.1839, 0.1405], ["O", "8c", 0.0666, 0.1977, 0.6534]], "relaxed_in": "r²SCAN", "starting_structure": "a calculated one, made by putting other elements into a structure from the Materials Project or the Crystallography Open Database and relaxing it with the learned potential PET-OMat"}, "values": {"bulk_modulus_GPa": 65.2, "shear_modulus_GPa": 35.4, "young_modulus_GPa": 90.0, "poisson_ratio": 0.27, "elastically_stable": true, "elastic_constants_GPa": {"C11": 138, "C12": 43.1, "C13": 38.2, "C22": 112, "C23": 18.6, "C33": 144, "C44": 14.0, "C55": 51.0, "C66": 36.2}, "density_g_per_cm3": 3.99, "hydrostatic_bulk_modulus_GPa": 64.5, "bulk_modulus_bounds_GPa": [64.5, 66.0], "shear_modulus_bounds_GPa": [31.0, 39.8], "universal_anisotropy_index": 1.4, "bulk_over_shear_modulus": 1.84, "young_moduli_along_x_y_z_GPa": [115, 98.3, 132], "linear_compressibilities_along_x_y_z_per_TPa": [3.75, 6.63, 5.11], "longitudinal_sound_speed_km_per_s": 5.31, "transverse_sound_speed_km_per_s": 2.98, "mean_sound_speed_km_per_s": 3.31, "debye_temperature_K": 409, "minimum_lattice_thermal_conductivity_W_per_m_K": 1.1}, "ground_state": {"method": "r²SCAN", "program": "dft", "energy_above_hull_meV_per_atom": 82, "magnetic_order": "none"}, "run_times": {"this_property": ["r²SCAN relaxation in a fixed cell for the elastic constants, 7 runs (14 atoms, 108 k-points): from 28 s (5 steps) to 55 s (6 steps) on 4 vCPUs, summing to 4.5 min."]}}